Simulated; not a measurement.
{"material": "amorphous Hf₃₁Zr₂₉La₂₁Ti₁₉ oxide", "nominal_atomic_percent": {"Hf": 10.71, "La": 7.25, "O": 65.46, "Ti": 6.56, "Zr": 10.02}, "how_its_cells_were_made": "The learned potential PET-MAD-S 1.6 cooled 6 melts of about 100 atoms (starting temperature 4300 to 4500 K) at 94 to 99 K/ps, with its pressure corrected to DFT's, to 45% of their starting temperature, and then to 300 K in a few ps. VASP, in r²SCAN+rVV10 without spin, then relaxed each glass's atoms and volume at 0 K. Springs kept the hot anions from pairing. So fast a quench leaves more disorder than a real glass has, and the composition may really crystallise or unmix.", "cell": "Number 1 of 6. One cell's values scatter about the glass's.", "atoms_in_the_cell": {"Hf": 11, "La": 8, "O": 68, "Ti": 7, "Zr": 10}, "structure": {"method": "A learned potential's quench, last relaxed in r²SCAN+rVV10 by our DFT code.", "cubic_cell_side_angstrom": 11.146, "positions_angstrom": {"Hf": [[9.35, 9.94, 2.08], [3.43, 9.78, 11.14], [3.53, 6.31, 1.3], [7.05, 5.34, 10.82], [6.69, 4.14, 6.98], [10.6, 2.01, 2.6], [4.15, 5.3, 8.79], [10.08, 3.28, 10.0], [2.07, 3.39, 0.03], [1.08, 1.35, 8.25], [0.84, 0.36, 0.32]], "La": [[1.55, 9.0, 2.9], [5.21, 2.13, 10.01], [8.99, 6.72, 8.33], [4.08, 6.68, 5.59], [6.32, 5.04, 2.96], [3.87, 2.61, 5.67], [10.57, 9.67, 6.93], [10.31, 6.2, 1.61]], "O": [[7.89, 9.53, 0.73], [0.17, 10.81, 8.95], [8.97, 1.61, 9.45], [7.57, 5.85, 6.78], [2.99, 6.22, 10.32], [11.12, 0.01, 2.2], [10.87, 4.11, 2.92], [2.35, 0.38, 6.87], [11.02, 0.85, 6.59], [3.91, 5.72, 3.19], [2.69, 0.48, 9.56], [9.64, 2.59, 0.77], [2.43, 5.78, 7.72], [4.93, 7.11, 8.15], [10.63, 8.44, 1.95], [2.55, 4.82, 5.37], [7.16, 0.63, 0.05], [5.36, 8.8, 0.07], [9.18, 8.02, 6.38], [0.76, 8.23, 8.53], [1.12, 2.17, 1.46], [0.63, 10.06, 4.88], [6.06, 1.91, 2.65], [10.11, 10.59, 0.01], [3.16, 8.25, 1.33], [6.12, 6.74, 4.46], [3.45, 8.56, 4.39], [3.86, 9.27, 9.23], [8.72, 0.76, 2.72], [8.77, 4.77, 9.81], [8.83, 5.92, 4.07], [3.78, 2.54, 0.76], [4.8, 0.14, 0.33], [6.14, 3.54, 5.04], [3.32, 3.58, 9.56], [7.1, 2.23, 7.57], [6.01, 4.47, 9.09], [3.27, 2.9, 3.45], [8.69, 3.31, 5.79], [1.22, 6.56, 3.13], [8.04, 5.73, 1.34], [0.56, 1.9, 4.28], [7.04, 7.11, 9.81], [8.56, 10.93, 7.78], [2.58, 11.08, 1.45], [5.43, 10.33, 2.68], [6.63, 9.78, 8.8], [5.63, 0.81, 5.27], [4.48, 9.85, 6.67], [1.93, 2.96, 7.13], [8.23, 0.63, 5.61], [10.66, 2.9, 8.07], [10.91, 7.22, 10.61], [3.08, 0.31, 4.24], [1.37, 9.56, 11.06], [6.69, 3.42, 0.35], [0.48, 4.62, 10.49], [0.73, 2.04, 10.2], [4.7, 4.52, 6.92], [2.15, 4.82, 1.41], [5.32, 5.75, 0.75], [6.6, 9.36, 5.54], [8.48, 8.9, 3.52], [11.1, 5.53, 7.93], [0.05, 4.68, 5.32], [9.35, 8.95, 9.23], [8.46, 3.22, 3.2], [5.02, 0.77, 8.04]], "Ti": [[1.18, 4.59, 6.78], [9.58, 4.37, 4.45], [5.69, 8.32, 9.33], [3.64, 10.74, 8.06], [1.31, 0.51, 5.17], [6.18, 10.18, 1.0], [11.05, 9.0, 10.0]], "Zr": [[4.7, 10.05, 4.61], [6.62, 10.92, 6.89], [7.28, 1.9, 4.44], [1.14, 6.33, 9.35], [7.72, 2.08, 1.33], [3.93, 1.35, 2.32], [7.83, 7.74, 4.94], [1.76, 4.69, 3.51], [9.12, 1.76, 7.25], [8.5, 10.75, 9.85]]}}, "density": {"method": "The volume that VASP's r²SCAN+rVV10 gave after the learned potential's quench.", "known_error": "It was 4% from the measured density (root mean square) in 45 oxide glasses and dense films.", "g_per_cm3": 6.49}, "thermal_conductivity": {"method": "Calculated by the harmonic theory of Allen and Feldman, in r²SCAN+rVV10 without spin, by our plane-wave PAW DFT code. That relaxed the cell's atoms again at its volume, to 0.003 eV/Å, and found its force constants by perturbation theory, at 500 eV and Γ. They were interpolated to 4×4×4 wavevectors, with the long-ranged forces of the Born charges. A mode's diffusivity sums its couplings to the others by the heat flux, and we gave that sum's delta function a Gaussian's standard deviation of 1 meV, which is four spacings of the lower half of the modes. The modes have Bose–Einstein statistics, and the structure is frozen at every temperature. Anharmonicity, the long free paths of sound waves, any electrons' heat and a film's interfaces are left out.", "known_error": "It usually reads low, and it failed its check on films. For about 55 bulk oxide glasses at room temperature, it gave a median 0.8 of the measured value, and 0.65 to 1.1 for eight in ten. About a quarter of those were measured as diffusivities, which we multiplied by our own heat capacities. For 19 oxide and nitride films the median was 0.8 too, but that range was 0.5 to 1.6, and it predicted the changes between one laboratory's films no better than assuming none. In–Zn and In–Ga–Zn oxides read 0.45 to 0.75, and no oxide of Hf or Zr could be checked. Other temperatures are nearly unchecked, and the cold values can be much lower still, as Si₃N₄'s was at 100 K.", "at_300_k_w_per_m_k": 0.868, "along_x_y_and_z_at_300_k_w_per_m_k": [0.896, 0.81, 0.898], "by_temperature_w_per_m_k": {"100 K": 0.429, "150 K": 0.595, "200 K": 0.718, "250 K": 0.806, "300 K": 0.868, "400 K": 0.946, "500 K": 0.989, "600 K": 1.02}}, "dielectric_response": {"method": "Perturbation theory in r²SCAN+rVV10 by our DFT code, on a shifted 2×2×2 mesh, with the ions' part from the harmonic modes at Γ. One soft mode can dominate that part in a cell.", "known_error": "These weren't themselves checked against measurements. In 356 oxide cells both constants were a median 2% above those of a method in VASP, whose static constant erred by about 25% against measured oxides. That one was 1.6 to 1.8 times too high for five of nine films with much La or Zr, and only 0.4 to 0.6 of the four highest measured constants, those of Nb₂O₅, SrTa₂O₆, LaLuO₃ and a bismuth borate.", "electronic_dielectric_constant": 4.51, "static_dielectric_constant": 25.9, "mean_born_charges_e": {"Hf": 5.04, "La": 4.32, "O": -2.57, "Ti": 4.76, "Zr": 5.13}}, "run_times": ["r²SCAN+rVV10 relaxation, perturbation theory with a field and Allen–Feldman sums in our DFT code (104 atoms): 776 s on 16 vCPUs (AMD EPYC)."]}